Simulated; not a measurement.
{"formula": "LiUBrF4", "space_group": "C2/m", "property": "effective masses", "method": {"name": "r²SCAN+U without spin–orbit coupling or phonons, as the bare bands' conductivity masses, averaged over each edge's carriers at 300 K", "program": "The DFT code and BoltzTraP2 26.3.1"}, "notes": ["A carrier's mass is the harmonic mean over directions.", "The distance to the next band is the least at one k-point, among the states within 0.1 eV of the edge.", "The moments are held in their order, which a real crystal may have lost at 300 K. Another order, even of nearly the same energy, can halve or double a heavy mass.", "Values are capped at 50 mₑ. A heavier mass is only rough, and the interpolation's noise can make it far too light.", "These masses can depend strongly on the U, and with the same U two codes differed by a quarter in one of our tests. Real carriers in such a crystal may hop as small polarons, which are left out.", "In reality an actinide's 5f bands are much changed by spin–orbit coupling and by correlation, which are left out, so the figures for any edge that is made of them are only a rough guide.", "Coordinates of k are in the reciprocal axes of the conventional cell.", "The remaining notes are on the crystal's structure and ground state.", "The ground state's moments on uranium are the spins alone, without the orbital moments that spin–orbit coupling brings. The real moments on uranium, and their order, may be quite different, or they may vanish.", "In our tests on UO₂, CeO₂ and CeF₃, the gap in r²SCAN+U was about 1 to 3 eV too narrow (against the measured gaps in Chen and Kaltsoyannis, J. Phys. Chem. C 126, 11426, 2022; Lukens et al., Chemical Science, 2023; and Itoh et al., Journal of Luminescence, 2009).", "r²SCAN+U can choose the wrong magnetic order, or give one to a crystal that really has none."], "caution": "Some of these results are doubtful; see the notes after them.", "values": {"electron_mass_mₑ": "over 50", "electron_masses_by_direction_mₑ": {"along c": 38, "along b": "over 50", "normal to the bc plane": "over 50"}, "electron_density_of_states_mass_mₑ": 26, "effective_density_of_conduction_states_at_300_K_per_cm3": 3.3e+21, "conduction_bottom_at": "zone-boundary point k = (1, 0, 0)", "distance_to_the_next_conduction_band_of_its_spin_eV": 0.4, "hole_mass_mₑ": "over 50", "hole_masses_by_direction_mₑ": {"at 2° from c": 25, "along b": "over 50", "at 2° from the normal to the bc plane": "over 50"}, "hole_density_of_states_mass_mₑ": 24, "effective_density_of_valence_states_at_300_K_per_cm3": 2.9e+21, "valence_top_at": "zone-boundary point k = (0.5, 0.5, 0)", "distance_to_the_next_valence_band_of_its_spin_eV": 0.19}, "structure": {"cell": {"a": 10.553, "b": 7.135, "c": 7.034, "beta": 107.78}, "sites": [["Li", "4i", 0.1316, 0, 0.2767], ["U", "4i", 0.2618, 0, 0.8717], ["Br", "4i", 0.4951, 0, 0.246], ["F", "4i", 0.0524, 0, 0.8165], ["F", "4i", 0.194, 0, 0.549], ["F", "8j", 0.2088, 0.1878, 0.1415]], "relaxed_in": "r²SCAN+U (U = 1 eV on uranium)", "starting_structure": "a calculated one from the Alexandria database"}, "ground_state": {"method": "r²SCAN+U", "program": "dft", "energy_above_hull_meV_per_atom": 35, "magnetic_order": "antiferromagnetic"}, "notes_on_the_results": {"notes": ["Electrons, whose edge lies at the zone-boundary point k = (1, 0, 0): 37.6 mₑ along c, 410 along b and 890 normal to the bc plane, with a harmonic mean of 99. Their density-of-states mass, with all bands and valleys, is 25.9 mₑ. At the edge's own wavevector, the next band of its spin lies 0.46 eV higher. Among the states within 0.1 eV of the edge, that vertical distance falls to about 0.40 eV.", "The valence band comes within 0.02 eV of its top at the zone-boundary point k = (1, 0, 0) too.", "Holes, whose edge lies at the zone-boundary point k = (0.5, 0.5, 0): 25.0 mₑ at 2° from c, 66 along b and 730 at 2° from the normal to the bc plane, with a harmonic mean of 53. Their band comes within 0.02 eV of that edge at the zone-boundary point k = (1, 0, 0), where the gap counts as direct. Their density-of-states mass, with all bands and valleys, is 24.0 mₑ. At the edge's own wavevector, the next band of its spin lies 0.24 eV lower. Among the states within 0.1 eV of the edge, that vertical distance falls to about 0.19 eV.", "The gap of these bands, 1.72 eV, is well under HSE06's, 3.25, so their edges may be other states than the real ones, or have other shapes."], "on_the_method": {"known_error": "We have no test on magnets or on bands as narrow as its electrons' and holes', whose masses depend strongly on the functional and the U, and whose real carriers often hop as small polarons."}}, "run_times": {"this_property": ["r²SCAN+U single point with band energies, 4 runs (14 atoms, 180 k-points, spin-polarised): from 52 s (bands at 60 k-points) to 3.0 min (bands at 320 k-points) on 16 vCPUs, summing to 6.3 min.", "BoltzTraP2, band interpolation and Boltzmann transport (14 atoms, 10 bands, 91 irreducible k-points): 4 s on 4 vCPUs (AMD EPYC).", "Together these used 1.7 vCPU-hours."]}}